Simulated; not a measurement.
{"formula": "TbPt2Ge2", "space_group": "P4/nmm", "property": "optical response and colour of a metal", "method": {"name": "r²SCAN", "program": "our DFT code", "known_error": "In our tests on 21 metals, its reflectance near 633 nm missed the measured one by 4 percentage points in the median, but by 19 to 28 in copper, TiN and AuAl₂, and in an earlier test by 38 in VN."}, "notes": ["The spectrum is that of independent particles, without local fields or spin–orbit coupling. The free electrons' damping isn't calculated, but taken as 0.1 eV. The transitions between bands are smeared by 0.1 eV, and their lifetimes, which would smooth peaks and dips, are left out.", "A reflectance is a flat surface's at normal incidence, and the colour is that of its mirror reflection in daylight. They and ε are means over polarisations. The film is free-standing and has that mean ε, and the sunlight is AM1.5G. The sphere is far smaller than the wavelength, and a value for a range is a mean over photon energy.", "The lowest plasmon is taken as the first energy at which ε₁ rises through zero with an ε₂ under 2, or under 5 if that zero is sharp. The strongest peak of energy loss can lie far higher. Over 8 eV ε₁ often grazes zero, so the plasmon can be many eV wide, and another zero could have counted. Its energy hasn't been tested against measurement.", "The remaining notes are on the crystal's structure and ground state.", "The ground state's values with spin–orbit coupling are our DFT code's without it, plus the changes that VASP finds in r²SCAN, since our DFT code can't add it with our PAW files that hold 4f electrons in the core."], "structure": {"origin_choice": 2, "cell": {"a": 4.297, "c": 9.977}, "sites": [["Tb", "2c", 0.25, 0.25, 0.2505], ["Pt", "2a", 0.75, 0.25, 0], ["Pt", "2c", 0.25, 0.25, 0.625], ["Ge", "2b", 0.75, 0.25, 0.5], ["Ge", "2c", 0.25, 0.25, 0.8676]], "relaxed_in": "r²SCAN", "starting_structure": "a calculated one from the Open Quantum Materials Database"}, "values": {"unscreened_plasma_energy_of_free_electrons_eV": 4.89, "least_unscreened_plasma_energy_over_polarisations_eV": 3.52, "polarisation_of_plasmon_and_onset": "across c", "lowest_plasmon_eV": 16.02, "interband_onset_eV": null, "reflectance_percent": {"450 nm": 39, "550 nm": 45, "633 nm": 55, "650 nm": 56}, "permittivity_at_633_nm": {"ε1": -4.2, "ε2": 14}, "interband_ε2": {"0.5 eV": 49, "0.75 eV": 35, "1 eV": 29, "1.25 eV": 22, "1.5 eV": 19, "2 eV": 13, "3 eV": 10, "5 eV": 8.0}, "plasmonic_quality_−ε1/ε2_at_633_nm": 0.3, "colour_CIELAB": {"L*": 74, "a*": 9, "b*": 9, "C*": 13}, "sunlight_absorbed_by_an_opaque_piece_percent": 42, "daylight_through_a_10_nm_film_percent": 40, "width_of_hyperbolic_range_eV": 0.0, "absorption_of_a_small_sphere_in_water_um2_per_um3": {"400 to 700 nm": 21, "700 to 1350 nm": 6.5}, "mean_interband_ε2_from_800_to_2500_nm": 29}, "ground_state": {"method": "r²SCAN", "program": "our DFT code", "energy_above_hull_meV_per_atom": 16, "magnetic_order_without_4f_moments": "none"}, "notes_on_the_results": {"notes": ["Our DFT code found the electrons' ground state again for the spectrum, with its own PAW datasets, at the structure that an earlier build had relaxed. The spectrum's ε₁ includes, at each photon energy, the part from the empty bands above those that are summed, and from the atoms' cores where their datasets allow that.", "The free electrons' plasma energy is 4.89 eV (5.5 across c and 3.5 along c). The plasmon is given for light polarised across c, where the crystal conducts best. That polarisation's ε₁ first rises through zero at 2.34 eV, but with an ε₂ of 9.3 that is too damped to count as a plasmon. The lowest zero that is sharp, or has little loss, is the plasmon at 16.02 eV.", "Up to 8 eV, the mean ε₂ of the transitions between bands has a local peak of 11 at 2.9 eV. For light polarised across c, the ε₂ of the transitions between bands is already over 1 at 0.3 eV, the lowest energy that is looked at, so no onset is given. A clear window, in which it stays under 1 just above the plasmon, is looked for only where the plasmon lies under 5 eV.", "At 633 nm, depending on the polarisation, it reflects 52% across c and 61% along c, a contrast of 9 points.", "Between 0.5 and 5 eV, a small sphere of it in water absorbs with its most prominent peak at 2.28 eV, where its cross-section for each volume is 26 μm² per μm³ and ε is −2.0 + 7.7i for the polarisation that absorbs most. By 5 eV that cross-section has risen further, to 52. The sphere's plasmon needs ε₁ near −3.5 and a small ε₂.", "From 5.68 eV to 6.49 eV, ε₁ is negative for one polarisation and positive for another, and that is the widest of several such stretches. But to count as hyperbolic it has to be larger in size than ε₂ in both, and no such range is 0.05 eV wide. Within that stretch it comes nearest at 6.24 eV, where ε is 1.4 + 8.0i across c and −0.70 + 6.8i along c.", "The 4f electrons of Tb are held in the core, so their absorption is missing.", "ε₁ only grazes zero at the plasmon of 16.02 eV, so a small change in ε₁ would remove that crossing. At energies just above the plasmon it stays under 0.03, and it turns negative again at 16.24 eV. Its widest positive stretch after that is from 16.87 eV to the spectrum's end, at 24.00 eV.", "The remaining notes are on the crystal's structure and ground state.", "The crystal lies 16 meV per atom above another structure of this formula, one built by analogy with a form of LaPt₂Ge₂, in space group P2_1/c.", "Tb is calculated as trivalent, with its 4f electrons held in the core, so their moment and levels are left out. For the structure and ground state, its PAW file is pslibrary's, regenerated with an added f projector that was set by agreement with VASP."]}, "run_times": {"this_property": ["Our DFT code, r²SCAN single point with independent-particle optics (10 atoms, 294 k-points, 87 empty bands, k·p interpolation between 147 of the k-points): 76 s on 16 vCPUs (Intel Xeon)."]}}